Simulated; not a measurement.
{"property": "migration barrier, by several methods", "host": "Al2O3", "host_structure": "corundum", "defect": "interstitial Be", "charge": 2, "unpaired_electrons": 0, "definition": "The highest point of the lowest path that was found on which the guest can travel without end in at least one direction, counted from the defect's lowest form (a form is a relaxed local minimum), at a fixed charge and spin. As for diffusion in equilibrium, the path needn't pass through that form, though a guest that starts there has to get out of it first. The guest may take a host atom's site while that atom stays beside it (within 3.3 Å for the lowest form, unless the path has a lower one, and about 4.7 Å on the way, or 0.3 Å more in the larger cell). It leaves out the energy to form the defect, and any trapping at others. That path is r²SCAN's, for travel in all three dimensions. Only this charge was tried. It needn't be the stable one at a given Fermi level.", "in_every_method": "The structures are r²SCAN's, in fixed supercells on the host's r²SCAN lattice, and the other methods' values are at those. A method shares the doubts of those that it builds on. There is no zero-point, thermal or spin–orbit term, and the two functionals have no added dispersion term. The values are for supercells with no spin polarisation, and a state with opposite moments on two parts of the defect can be lower. A charged cell has a uniform background, and no correction, which would nearly cancel in a barrier.", "check_against_measurements": "The only measured barriers of interstitials in oxides were of H, Li and He in TiO₂, SnO₂ and In₂O₃. The methods agreed far better with each other than with those. The search can miss a lower form or path, which no later method would mend, and a measured barrier can include trapping or be along a harder direction.", "methods": [{"method": "r²SCAN", "program": "dft", "how": "Plane-wave PAW DFT, on the host's r²SCAN lattice, with the supercell fixed and all atoms free. Forms were relaxed from many starts and joined by climbing-image elastic bands, in r²SCAN at 420 eV, in 80 sites with one mean-value k-point. The search then went on from its low forms and hops in 270 sites with the Γ point. In all it took 132 relaxations and 93 bands in r²SCAN. r²SCAN's barrier is from single points on the deciding structures, at 520 eV with one mean-value k-point. Those runs were made earlier, and aren't among the times below.", "known_error": "It missed 5 measured barriers in oxides by 0.42 eV on average (at worst 1.16 too low).", "barrier_eV": 1.72}, {"method": "HSE06", "program": "dft", "how": "r²SCAN's value, plus the change from r²SCAN to HSE06 in self-consistent single points, in 80 sites at 520 eV with one mean-value k-point.", "known_error": "It missed 5 measured barriers in oxides by 0.44 eV on average (at worst 1.17 too low).", "barrier_eV": 1.68}, {"method": "RPA+ on r²SCAN's orbitals", "program": "dft", "how": "r²SCAN's value, plus the change from r²SCAN to exact exchange with random-phase correlation and a local short-range correction, evaluated once on r²SCAN's orbitals. That is for the whole cell of 80 sites at 500 eV, without the cores' correlation, at the one k-point (½, ½, 0).", "known_error": "It missed 5 measured barriers in oxides by 0.47 eV on average (at worst 1.16 too low). Another k-point moved its change by up to 0.24 eV in a test with a small gap, and by 0.03 or less in four others.", "barrier_eV": 1.86, "each_run_with_its_scf": ["5.2 minutes on 32 vCPUs, with 14 GiB", "4.9 minutes on 32 vCPUs, with 13 GiB"]}, {"method": "RPA+ on HSE06's orbitals", "program": "dft", "how": "HSE06's value, plus the change from HSE06 to exact exchange with random-phase correlation and a local short-range correction, evaluated once on HSE06's orbitals. That is for the whole cell of 80 sites at 500 eV, without the cores' correlation, at the one k-point (½, ½, 0).", "known_error": "It missed 5 measured barriers in oxides by 0.47 eV on average (at worst 1.16 too low). Other k-points moved its change by up to 0.05 eV in five hops in Si and Ge.", "barrier_eV": 1.85, "each_run_with_its_scf": ["8.2 minutes on 32 vCPUs, with 19 GiB", "7.5 minutes on 32 vCPUs, with 19 GiB"]}, {"method": "CCSD(T) embedded in RPA+", "program": "dft", "how": "The value in RPA+ on HSE06's orbitals, plus the change when coupled cluster with singles, doubles and perturbative triples replaces it for 56 electrons on and around 1 Be and 7 O, in the same cell and at the same k-point. It keeps about 8 to 11 virtual natural orbitals for each occupied one, with an MP2 correction for more. The rest of the crystal stays in RPA+.", "known_error": "It missed 5 measured barriers in oxides by 0.46 eV on average (at worst 1.13 too low). A larger region or more virtual orbitals moved it by up to 0.03 eV in five simple closed-shell hops.", "barrier_eV": 1.86, "each_run_with_its_scf_and_rpa": ["22.2 minutes on 32 vCPUs, with 36 GiB", "19.4 minutes on 32 vCPUs, with 35 GiB"]}], "warnings_in_those_runs": {"correlation_precision": "With these settings, the correlated method runs partly below double precision."}, "structures": {"about": "r²SCAN's places in the smaller cell, in Å, of the atoms near the change, at the minimum and then at the saddle, where like atoms are paired by nearness. The saddle needn't lie beside the minimum, so the arrows needn't show a single hop, and an atom's periodic image may be nearer to the guest than the place that is shown. A star marks CCSD(T)'s region.", "unit_cell_ang": [[4.759, 0.0, 0.0], [-2.379, 4.121, 0.0], [0.0, 0.0, 12.995]], "supercell_ang": [[4.759, 8.242, 0.0], [-4.759, 8.242, 0.0], [0.0, -5.495, 8.663]], "atoms": ["Be* 0.00 0.00 0.00 → -0.83 1.30 -1.08", "O* -1.51 -0.08 -1.04 → -1.59 -0.02 -1.08", "O* 0.70 1.35 -1.04 → 0.69 1.40 -1.13", "O* -1.44 2.73 -1.07 → -1.50 2.67 -1.03", "O* -0.82 1.27 1.04 → -0.92 1.39 1.02", "O* 1.52 0.07 1.04 → 1.64 0.11 1.06", "O* -0.69 -1.36 1.04 → -0.73 -1.47 1.08", "O* 0.83 -1.28 -1.04 → 0.96 -1.44 -1.10", "Al 0.00 -0.01 -2.19 → 0.16 -0.23 -2.11", "Al -2.40 1.39 -0.25 → -2.65 1.39 -0.06", "O -0.71 1.28 -3.30 → -0.71 1.27 -3.18", "Al 0.01 -0.01 2.20 → 0.01 0.00 1.91", "Al 0.01 2.78 0.26 → 0.04 2.86 0.37", "Al -0.01 2.75 -2.42 → 0.09 2.83 -2.53", "Al -2.41 -1.39 0.26 → -2.37 -1.40 0.27", "Al 2.41 1.38 -0.25 → 2.39 1.34 -0.23", "Al 0.00 -2.78 -0.25 → 0.01 -2.76 -0.23", "Al 2.41 -1.40 0.25 → 2.39 -1.39 0.24", "O 0.73 3.98 -1.07 → 0.71 3.97 -1.08", "O -3.09 0.11 1.08 → -3.12 0.09 1.11", "O -4.03 1.48 -1.08 → -4.10 1.48 -1.06", "O 1.65 2.62 1.08 → 1.66 2.63 1.09", "O -1.64 -2.62 -1.07 → -1.64 -2.60 -1.09", "O 3.10 -0.12 -1.07 → 3.11 -0.14 -1.10", "O 1.45 -2.74 1.08 → 1.45 -2.75 1.09"]}, "run_times": ["r²SCAN single point, in the DFT code, 2 runs (81 atoms): 7 s each on 16 vCPUs (AMD EPYC).", "HSE06 single point, in the DFT code, 2 runs (81 atoms): 20 to 25 s each on 16 vCPUs (AMD EPYC).", "RPA+ single point on r²SCAN's orbitals, in the DFT code, 2 runs (81 atoms): 294 to 315 s each on 32 vCPUs (AMD EPYC).", "RPA+ single point on HSE06's orbitals, in the DFT code, 2 runs (81 atoms): 450 to 492 s each on 32 vCPUs (AMD EPYC).", "CCSD(T) within RPA+ single point on HSE06's orbitals, in the DFT code, 2 runs (81 atoms): 1,165 to 1,336 s each on 32 vCPUs (AMD EPYC)."]}